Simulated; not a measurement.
{"series": "HCl splitting across Al–O in amorphous films", "what_changes": "the film", "about": "These values are gathered from the members' own records, and the series may have further members that aren't given here. A pair of members is compared in the methods that have both. The methods disagree on it if two put it in opposite orders, each by more than any stated margin, and it's otherwise too close to tell if one is within that margin. Signs are counted likewise. A percentage is null where the mean size is within the margin. Agreement between methods doesn't show that they're right.", "quantities": [{"quantity": "the lowest energy of reaction, in eV", "methods_and_checks": ["Plane-wave PAW DFT in VASP 6.6.1, at Γ, in periodic amorphous cells with no surface, which a learned potential quenched or annealed and DFT relaxed. The learned potential PET-MAD searched the bonds, and r²SCAN+rVV10 repeated a few. The other methods are single points at its structures. A molecule H–Y splits across a bond M–X, to give M–Y and X–H. It reacts, with no second one to help it, and energies have no zero-point term. A top is a path's highest saddle, and its barrier counts from the lowest minimum found before it, inside the film. A lowest value is among the few bonds that DFT repeated, and a typical one is a mean over about three near the potential's median. Energies over the free gas include the strain of making room in a cell of fixed volume, which a surface would spare, and which can outweigh the bonds' own energies in a dense film or for a large molecule. At a metal, Y usually ends among several cations, of which M is only one and needn't be the nearest, so a film's different bonds can give much the same products. In a silicate X may have no second Si, so that the reaction there cuts no bridge between two Si. These reactions missed our thin check against measurements: the lowest energies of reaction were about 1.1 eV (530%) too low, the measured ones lay between our lowest and typical ones, and one of three orders was wrong. In small molecules all four functionals put such tops about 0.2 eV (15%) under CCSD(T)'s, so their agreement doesn't bound the error. A typical value is also unsure by about 0.2 eV (11 to 27%), from the choice of bonds. In films with a metal, a harder search moved values by up to 0.4 eV (about half their size), and a large molecule's typical ones by far more."], "members": [{"member": "amorphous Al₂O₃", "note": "M and X stay bonded.", "r²SCAN+rVV10": -0.48, "r²SCAN": -0.11, "rev-vdW-DF2": -0.31, "PBE0-D3(BJ)": -0.59}, {"member": "amorphous Al₂SiO₅", "note": "M and X stay bonded.", "r²SCAN+rVV10": -1.19, "r²SCAN": -0.85, "rev-vdW-DF2": -0.94, "PBE0-D3(BJ)": -1.2}, {"member": "amorphous Al₃O₃N", "note": "M and X stay bonded.", "r²SCAN+rVV10": 0.11, "r²SCAN": 0.46, "rev-vdW-DF2": 0.39, "PBE0-D3(BJ)": -0.11}, {"member": "amorphous HfAl₂O₅", "note": "With the gas taken from the path's start, the film relaxes to a form 0.36 eV over its first, so energies over the bare film may be too high by as much.", "r²SCAN+rVV10": -0.41, "r²SCAN": -0.05, "rev-vdW-DF2": 0.02, "PBE0-D3(BJ)": -0.59}, {"member": "amorphous LaAlO₃", "note": "M and X stay bonded.", "r²SCAN+rVV10": -1.54, "r²SCAN": -1.14, "rev-vdW-DF2": -1.36, "PBE0-D3(BJ)": -1.53}, {"member": "amorphous Zr₂Al₂O₇", "note": "M and X stay bonded.", "r²SCAN+rVV10": -0.12, "r²SCAN": 0.27, "rev-vdW-DF2": 0.15, "PBE0-D3(BJ)": -0.32}], "agreement": {"margin": 0.1, "all methods": {"on_each_member's_sign": {"agree": 3, "disagree": 2, "too_close_to_tell": 1}, "on_each_pair's_order": {"agree": 14, "disagree": 0, "too_close_to_tell": 1}}, "r²SCAN against r²SCAN+rVV10": {"on_each_member's_sign": {"agree": 4, "disagree": 1, "too_close_to_tell": 1}, "on_each_pair's_order": {"agree": 14, "disagree": 0, "too_close_to_tell": 1}, "mean_difference": 0.368, "mean_absolute_difference_as_percent_of_the_mean_size": 57.4, "mean_absolute_difference_in_changes_between_members_as_percent_of_their_mean_size": 3.7}, "rev-vdW-DF2 against r²SCAN+rVV10": {"on_each_member's_sign": {"agree": 4, "disagree": 1, "too_close_to_tell": 1}, "on_each_pair's_order": {"agree": 14, "disagree": 0, "too_close_to_tell": 1}, "mean_difference": 0.263, "mean_absolute_difference_as_percent_of_the_mean_size": 41.0, "mean_absolute_difference_in_changes_between_members_as_percent_of_their_mean_size": 14.1}, "PBE0-D3(BJ) against r²SCAN+rVV10": {"on_each_member's_sign": {"agree": 5, "disagree": 1}, "on_each_pair's_order": {"agree": 14, "disagree": 0, "too_close_to_tell": 1}, "mean_difference": -0.118, "mean_absolute_difference_as_percent_of_the_mean_size": 19.0, "mean_absolute_difference_in_changes_between_members_as_percent_of_their_mean_size": 15.5}}}, {"quantity": "a typical energy of reaction, in eV", "methods_and_checks": ["Plane-wave PAW DFT in VASP 6.6.1, at Γ, in periodic amorphous cells with no surface, which a learned potential quenched or annealed and DFT relaxed. The learned potential PET-MAD searched the bonds, and r²SCAN+rVV10 repeated a few. The other methods are single points at its structures. A molecule H–Y splits across a bond M–X, to give M–Y and X–H. It reacts, with no second one to help it, and energies have no zero-point term. A top is a path's highest saddle, and its barrier counts from the lowest minimum found before it, inside the film. A lowest value is among the few bonds that DFT repeated, and a typical one is a mean over about three near the potential's median. Energies over the free gas include the strain of making room in a cell of fixed volume, which a surface would spare, and which can outweigh the bonds' own energies in a dense film or for a large molecule. At a metal, Y usually ends among several cations, of which M is only one and needn't be the nearest, so a film's different bonds can give much the same products. In a silicate X may have no second Si, so that the reaction there cuts no bridge between two Si. These reactions missed our thin check against measurements: the lowest energies of reaction were about 1.1 eV (530%) too low, the measured ones lay between our lowest and typical ones, and one of three orders was wrong. In small molecules all four functionals put such tops about 0.2 eV (15%) under CCSD(T)'s, so their agreement doesn't bound the error. A typical value is also unsure by about 0.2 eV (11 to 27%), from the choice of bonds. In films with a metal, a harder search moved values by up to 0.4 eV (about half their size), and a large molecule's typical ones by far more."], "members": [{"member": "amorphous Al₂O₃", "note": "It's over 3 bonds. The potential found a path of this reaction's own at only 10 of 24 random bonds. M and X stay bonded at 2 of them.", "r²SCAN+rVV10": 2.62, "r²SCAN": 2.96, "rev-vdW-DF2": 2.88, "PBE0-D3(BJ)": 2.37}, {"member": "amorphous Al₂SiO₅", "note": "It's over 3 bonds. The potential found a path of this reaction's own at only 10 of 24 random bonds. M and X stay bonded at 1 of them.", "r²SCAN+rVV10": 1.5, "r²SCAN": 1.86, "rev-vdW-DF2": 1.55, "PBE0-D3(BJ)": 1.45}, {"member": "amorphous Al₃O₃N", "note": "It's over 3 bonds. The potential found a path of this reaction's own at only 10 of 24 random bonds. M and X stay bonded at 3 of them.", "r²SCAN+rVV10": 2.52, "r²SCAN": 2.88, "rev-vdW-DF2": 2.64, "PBE0-D3(BJ)": 2.19}, {"member": "amorphous HfAl₂O₅", "note": "It's over 3 bonds. The potential found a path of this reaction's own at only 9 of 24 random bonds. M and X stay bonded at 2 of them. A doubt at one of them: With the gas taken from the path's start, the film relaxes to a form 0.73 eV over its first, so energies over the bare film may be too high by as much. A doubt at one of them: With the gas taken from the path's start, the film relaxes to a form 0.60 eV over its first, so energies over the bare film may be too high by as much.", "r²SCAN+rVV10": 1.92, "r²SCAN": 2.31, "rev-vdW-DF2": 2.08, "PBE0-D3(BJ)": 1.72}, {"member": "amorphous LaAlO₃", "note": "It's over 3 bonds. The potential found a path of this reaction's own at only 9 of 24 random bonds. M and X stay bonded at 3 of them. A doubt at one of them: With the gas taken from the path's start, the film relaxes to a form 1.38 eV over its first, so energies over the bare film may be too high by as much.", "r²SCAN+rVV10": 0.75, "r²SCAN": 1.12, "rev-vdW-DF2": 0.8, "PBE0-D3(BJ)": 0.63}, {"member": "amorphous Zr₂Al₂O₇", "note": "It's over 3 bonds. The potential found a path of this reaction's own at only 13 of 24 random bonds. M and X stay bonded at 2 of them. A doubt at one of them: With the gas taken from the path's start, the film relaxes to a form 2.13 eV over its first, so energies over the bare film may be too high by as much.", "r²SCAN+rVV10": 1.76, "r²SCAN": 2.15, "rev-vdW-DF2": 1.91, "PBE0-D3(BJ)": 1.55}], "agreement": {"margin": 0.1, "all methods": {"on_each_member's_sign": {"agree": 6, "disagree": 0}, "on_each_pair's_order": {"agree": 13, "disagree": 0, "too_close_to_tell": 2}}, "r²SCAN against r²SCAN+rVV10": {"on_each_member's_sign": {"agree": 6, "disagree": 0}, "on_each_pair's_order": {"agree": 14, "disagree": 0, "too_close_to_tell": 1}, "mean_difference": 0.368, "mean_absolute_difference_as_percent_of_the_mean_size": 20.0, "mean_absolute_difference_in_changes_between_members_as_percent_of_their_mean_size": 2.8}, "rev-vdW-DF2 against r²SCAN+rVV10": {"on_each_member's_sign": {"agree": 6, "disagree": 0}, "on_each_pair's_order": {"agree": 14, "disagree": 0, "too_close_to_tell": 1}, "mean_difference": 0.132, "mean_absolute_difference_as_percent_of_the_mean_size": 7.1, "mean_absolute_difference_in_changes_between_members_as_percent_of_their_mean_size": 11.2}, "PBE0-D3(BJ) against r²SCAN+rVV10": {"on_each_member's_sign": {"agree": 6, "disagree": 0}, "on_each_pair's_order": {"agree": 13, "disagree": 0, "too_close_to_tell": 2}, "mean_difference": -0.193, "mean_absolute_difference_as_percent_of_the_mean_size": 10.5, "mean_absolute_difference_in_changes_between_members_as_percent_of_their_mean_size": 14.3}}}]}